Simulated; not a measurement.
{"formula": "CeAu4Si2", "space_group": "Cmmm", "property": "Bader charges", "method": {"name": "r²SCAN, with Bader's analysis of the density", "program": "our DFT code", "known_error": "In our tests on over 100 crystals, our DFT code's and VASP's mean charges of an element differed by 0.01 e in the median, and by about 0.3 e at most, in perchlorates, where our DFT code's match a calculation with all the electrons."}, "notes": ["A Bader charge is not an oxidation state: in a salt it's usually smaller, and in an alloy it also counts how the atoms share the space.", "Our own script averages the atoms' charges, and gives any maximum of the density on a bond between two like atoms of a non-metal or metalloid to those atoms.", "Electrons between the atoms, as in an electride, count as an atom's unless the density has a maximum there.", "The values leave out spin–orbit coupling.", "The remaining notes are on the crystal's structure and ground state.", "r²SCAN leaves the 4f electron of trivalent Ce at the Fermi level, which can make an insulator a metal. A partly filled 4f shell has several states in r²SCAN, and a calculation can end in one that is up to 0.1 eV per atom above the lowest.", "r²SCAN can give a metal moments that are too large, or that the real one lacks, and can choose the wrong order."], "caution": "The crystal's structure or ground state is in some doubt; see the notes after the results.", "values": {"mean_charges_e": {"Ce": 1.65, "Au": -0.61, "Si": 0.41}, "mean_basin_volumes_Å3": {"Ce": 19.9, "Au": 20.8, "Si": 14.2}}, "structure": {"cell": {"a": 4.385, "b": 13.661, "c": 4.396}, "sites": [["Ce", "2a", 0, 0, 0], ["Au", "4i", 0, 0.3253, 0], ["Au", "4j", 0, 0.1742, 0.5], ["Si", "4j", 0, 0.413, 0.5]], "relaxed_in": "r²SCAN", "starting_structure": "a calculated one from the Materials Project"}, "ground_state": {"method": "r²SCAN", "program": "our DFT code", "energy_above_hull_meV_per_atom": 0, "magnetic_order": "ferromagnetic", "kind_of_order_is_decided_in_this_method": false}, "notes_on_the_results": {"notes": ["The remaining notes are on the crystal's structure and ground state.", "The magnetic order is undecided, since the lowest states are too close to rank with confidence."]}, "run_times": {"this_property": ["Our DFT code, r²SCAN single point with Bader charges (7 atoms, 768 k-points, spin-polarised): 45 s on 16 vCPUs (AMD EPYC)."]}}